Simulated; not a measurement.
{"kind": "a ferroelectric domain wall in a random alloy", "material": "Zr₀.₈₇₅Ce₀.₁₂₅O₂", "phase": "the polar orthorhombic phase (Pca2₁), with its long axis a, its polar and spacer layers of oxygen stacked along b, and its polar axis c. Its non-polar parent is taken as the cubic fluorite", "condition": "on its own relaxed lattice", "wall": "180° wall on (010), with the tetragonal pattern kept and the polar layers in register", "domains": "B is A under the operation (−a,b,−c) about a cation's site of the cubic fluorite. The tetragonal pattern is the oxygen columns' alternating shift along a.", "route": "As the wall moves, each oxygen stays within its own tetrahedron of cations.", "method": "Plane-wave PAW DFT at 0 K, with no applied field and no zero-point energy, in the DFT code, whose builds are named with the runs below. The main method is r²SCAN+rVV10, on whose forces the structures were relaxed. The periodic cell has 216 sites and two walls, and is 46 Å long. It holds one random arrangement (number 1), with the guests spread evenly over the planes, and its lattice is the single domain's, relaxed in the host's shape. The wall's energy is the mean of four walls, from two cells in which the domains have changed places, so that the alloy's local preference for either domain cancels. One wall was then put at four places, 5.1 Å apart, which climbing elastic bands join. The learned potential PET-MAD proposed starts and steps. It relaxed 6 shaken copies of each single domain, 11 of each place of the wall and several starting paths for each band, and DFT tried the lowest. A copy of a single domain in which a row had reversed wasn't counted, though in a rich alloy one can be lower. The values in r²SCAN, PBEsol, LDA and HSE06 are single points on the main method's structures, stretched as each one's lattice of the pure host is, which tend to agree better than separate relaxations would. At this wall the LDA can favour the form halfway through a step, where it usually has no point. So its barriers, which count from a band's ends, can lie far under its highest climbs, as they did by 21 to 69% in three alloys that are rich in Zr. In a rich alloy the pure host's stretch leaves the other methods under stress. The DFT code's energies are on a shifted 2×2×1 k-mesh, at a cutoff of 540 eV (510 in HSE06). Its search for lower electronic states was on for each of those points, which were closed shells, without spin.", "numerical_checks": "One arrangement in a small cell is only a sample. Along one series of AlScN the wall's energy strayed from a smooth trend by up to about 20%. Barriers hold only for the cell that is named, since in AlN eight lone defects' effects on one changed by 100% of their mean size, on average, in a cell of twice the area.", "series": ["The 180° wall on (010), with the tetragonal pattern kept and the polar layers in register, moving so that each oxygen stays within its own tetrahedron of cations, in ZrO₂ alloyed with Ce, in arrangement 1, changing the share of its Zr that is replaced", "The 180° wall on (010), with the tetragonal pattern kept and the polar layers in register, moving so that each oxygen stays within its own tetrahedron of cations, in ZrO₂ with about 12% of its Zr replaced, in arrangement 1, changing the guests"], "lab_check": "No measured wall energy, barrier or binding energy was found for HfO₂ or ZrO₂, so these values are unchecked. Of the first twelve 180° walls calculated in Hf₀.₅Zr₀.₅O₂, the main method's lowest is the one that is locally Pbca, which is the one that has been imaged (PMC8814215). That is a weak test, since earlier calculations agree. A preprint's line scans find more La at two of HfO₂'s walls than in the domains (arXiv:2603.15041), and our mark, set beforehand, was that La paired with a vacancy binds by over 0.05 eV at more than half of the walls. It does so at four of the six that were calculated, one of them by only 0.07 eV, and the other two give no binding, since the vacancy hops. That too is weak, as it tests only a sign, and our rule for telling a hop was settled after those runs.", "doubts": ["Some of these results are doubtful; see the notes after them."], "wall_energy_mJ_per_m2": {"r²SCAN+rVV10": 183, "r²SCAN": 177, "PBEsol": 167, "HSE06": 178}, "frame": "The wall lies in the xy plane, with the domain A above it and B below, and a step moves it upwards, so that B grows. From the non-polar parent, A's cations are shifted against its anions towards +x, and B's towards −x, and at a 90° wall both towards +z as well. A row is a line of atoms along x.", "steps": [{"band": 1, "cations_beside_the_oxygens_that_move": {"Zr": 7, "Ce": 1}, "barrier_upwards_and_downwards_eV": {"r²SCAN+rVV10": [0.035, 0.059], "r²SCAN": [0.043, 0.062], "PBEsol": [0.034, 0.06], "HSE06": [0.051, 0.065]}}, {"band": 2, "cations_beside_the_oxygens_that_move": {"Zr": 7, "Ce": 1}, "barrier_upwards_and_downwards_eV": {"r²SCAN+rVV10": [0.049, 0.023], "r²SCAN": [0.06, 0.029], "PBEsol": [0.047, 0.02], "HSE06": [0.068, 0.04]}}], "in_r²SCAN+rVV10": {"lattice_Å": {"a": 5.305, "b": 5.115, "c": 5.139}, "shift_between_the_domains_as_a_share_of_the_pure_host's": 0.93, "wall's_area_in_the_cell_Å2": 54.5, "pure_host's_wall_energy_mJ_per_m2": 308, "bonds_and_charges": {"about": "An ion's neighbours are the counter-ions within 1.27 times the mean of its three shortest bonds.", "in_a_single_domain": {"O": {"least_and_most_Bader_charge": [-1.36, -1.26]}, "Zr": {"ions_by_number_of_neighbours": {"7": 63}, "shortest_mean_longest_bond_Å": [2.003, 2.166, 2.333], "least_and_most_Bader_charge": [2.68, 2.7]}, "Ce": {"ions_by_number_of_neighbours": {"7": 9}, "shortest_mean_longest_bond_Å": [2.113, 2.287, 2.414], "least_and_most_Bader_charge": [2.41, 2.42]}}, "within_2.9_Å_of_the_walls": {"O": {"least_and_most_Bader_charge": [-1.36, -1.26]}, "Zr": {"ions_by_number_of_neighbours": {"7": 7, "8": 7}, "shortest_mean_longest_bond_Å": [2.019, 2.216, 2.595], "least_and_most_Bader_charge": [2.67, 2.7]}, "Ce": {"ions_by_number_of_neighbours": {"8": 2}, "shortest_mean_longest_bond_Å": [2.169, 2.343, 2.729], "least_and_most_Bader_charge": [2.42, 2.42]}}}}, "gap_on_the_k-mesh,_which_misses_Γ,_in_a_single_domain_and_with_the_walls_eV": {"r²SCAN+rVV10": [2.25, 2.3], "HSE06": [3.86, 3.86]}, "structure_in_r²SCAN+rVV10": {"about": "The atoms within 2.9 Å of the plane where the domains were joined, in Å.", "cell": [[5.139, 5.305, 0.0], [-5.139, 5.305, 0.0], [-0.212, -0.07, 46.13]], "atoms": ["O 1.303 1.606 -2.537", "O -1.289 6.470 -2.694", "O 1.491 4.209 -2.625", "O 4.042 3.709 -2.563", "O 1.347 6.954 -2.559", "O -1.275 1.037 -2.473", "O -3.670 4.328 -2.508", "O -1.156 3.654 -2.568", "Zr 0.103 0.005 -1.275", "Zr 2.703 2.676 -1.342", "Ce 0.067 5.341 -1.302", "Zr -2.444 2.627 -1.283", "O 1.267 1.060 0.095", "O -1.292 6.853 -0.006", "O 1.361 3.687 -0.063", "O 3.897 4.218 -0.113", "O 1.313 6.445 0.178", "O -1.290 1.502 0.078", "O -3.828 3.693 -0.088", "O -1.298 4.136 -0.027", "Zr -0.026 2.722 1.192", "Zr -2.644 5.106 1.237", "Zr 0.036 8.002 1.200", "Zr 2.583 5.141 1.220", "O 0.730 1.702 2.773", "O -1.659 5.992 2.760", "O 0.914 4.394 2.361", "O 3.486 3.408 2.191", "O 0.810 7.107 2.869", "O -1.788 0.676 2.898", "O -4.289 4.430 2.317", "O -1.744 3.318 2.294"]}, "notes_on_the_results": {"doubts": ["As those two cells relaxed, 2 of their 36 rows moved by over a third of a reversal, so the walls aren't all flat.", "From 1 of its four places the wall slid to another, or rows away from it reversed, so no mean barrier is given."]}, "run_times": ["r²SCAN+rVV10 relaxation of the unit cell, with starts or steps proposed by the learned potential PET-MAD, and its Berry phases (12 atoms): 42 s on 8 vCPUs (AMD EPYC).", "r²SCAN+rVV10 relaxations and elastic bands of a clean wall in the DFT code, with starts or steps proposed by the learned potential PET-MAD and a rough term for long-range fields (108 atoms): 2,307 s on 16 vCPUs (AMD EPYC).", "r²SCAN+rVV10 single points, with a search for lower electronic states, 2 runs (108 to 216 atoms): 869 to 3,129 s each on 16 vCPUs (AMD EPYC, Intel Xeon).", "r²SCAN+rVV10 relaxations of the alloy's two single domains, in the DFT code, with starts or steps proposed by the learned potential PET-MAD (216 atoms): 714 s on 16 vCPUs (Intel Xeon).", "r²SCAN+rVV10 relaxations of the alloy with the wall at one place, in the DFT code, with starts or steps proposed by the learned potential PET-MAD, 5 runs (216 atoms): 361 to 678 s each on 16 vCPUs (Intel Xeon).", "r²SCAN+rVV10 elastic bands of one step of the wall, in the DFT code, with starts or steps proposed by the learned potential PET-MAD, 2 runs (216 atoms): 3,238 to 3,377 s each on 16 vCPUs (AMD EPYC, Intel Xeon).", "r²SCAN relaxation of the unit cell, with starts or steps proposed by the learned potential PET-MAD, and its Berry phases (12 atoms): 49 s on 8 vCPUs (AMD EPYC).", "r²SCAN single points, with a search for lower electronic states (216 atoms): 2,822 s on 16 vCPUs (Intel Xeon).", "PBEsol relaxation of the unit cell, with starts or steps proposed by the learned potential PET-MAD, and its Berry phases (12 atoms): 51 s on 8 vCPUs (AMD EPYC).", "PBEsol single points, with a search for lower electronic states (216 atoms): 4,135 s on 16 vCPUs (Intel Xeon).", "LDA relaxation of the unit cell, with starts or steps proposed by the learned potential PET-MAD, and its Berry phases (12 atoms): 42 s on 8 vCPUs (AMD EPYC).", "LDA single points, with a search for lower electronic states (216 atoms): 1,940 s on 16 vCPUs (Intel Xeon).", "HSE06 relaxation of the unit cell, with starts or steps proposed by the learned potential PET-MAD (12 atoms): 51 s on 8 vCPUs (AMD EPYC).", "HSE06 single points, with a search for lower electronic states (216 atoms): 285 s on one H100."]}